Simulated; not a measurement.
{"step": "CH2OH* → HCHO* + H*", "face": "HfN(100)", "about": "Part of a network of reactions for the thermal atomic layer deposition of HfN on itself. The slab was cut from the crystal at rev-vdW-DF2's lattice (a = 4.529 Å), and is 6.9 Å thick, with its lowest 50% of atoms held and Hf and N outermost. In rev-vdW-DF2 it had the lowest surface energy of 6 endings with the film's own formula, of 6 low-index faces that aren't polar, each in its smallest cell. In rev-vdW-DF2's tests of this slab with Cl, CO and an adatom, a finer k-mesh than the energies' moved an energy of adsorption by up to 0.02 eV (1.1%), a wider cell (where the site was the same) by 0.01 eV (0.6%), and more held layers by 0.07 eV (3.0%), where the percentages are of those energies' mean size. Its low work function can bring the program's warning of density in the vacuum, but 7.5 Å more vacuum moved the energies of NH₃, NH₂ and Br by at most 0.001 eV (0.1% of their binding). Vibrations are taken on a rigid slab, so by the reduced mass the stretch of a bond to one of its N, other than H's, can be a quarter or more too low.", "method": "Plane-wave PAW DFT in our DFT code. rev-vdW-DF2 made the structures and vibrations, from starts that learned potentials proposed, and r²SCAN+rVV10, optB88-vdW and RPBE are single points on those structures. optB88-vdW is close kin to rev-vdW-DF2, so their agreement shows little, and RPBE has no dispersion, so it binds large fragments too weakly. A star marks what is adsorbed. Each fragment is alone in its cell on a clean face, where a film that grows is crowded and rough. Energies are electronic, with no zero-point energy unless they say so. The slab is Hf40N40, with its lowest 40 atoms held, in a cell of 1.03 nm² by 22.5 Å, with a dipole correction. Its k-mesh is 2×2 shifted for structures and 3×3 for energies, which are extrapolated from a Gaussian smearing of 0.2 eV. Each energy had a search for lower electronic states. rev-vdW-DF2's also tested for a magnet, and the other methods have spin only where it found one. Wavenumbers are with the slab held still, so by the reduced mass the stretch of a bond to one of its atoms is too low, by up to about half where that atom is much the lighter. Reactants and products are each at their lowest found, and apart, from runs that aren't among those timed here. Atoms count as bonded within 1.22 times the sum of their covalent radii plus 0.1 Å, and hollows of different stacking aren't told apart.", "search": "The learned potential PET-MAD began 18 scans and 40 guesses with the bonds half made, and refined the lowest, which it also tried at 24 other places. Another learned potential climbed from 32 copies of the lowest tops. DFT tried 1 of the lowest paths, and a lower one may exist. Moves between sites and conformers are taken to be faster than the step. One calculator jumped between all these structures, which is the likely cause of any warning on its trajectory's energy.", "known_errors": ["Against 15 barriers of small molecules on Ru, Rh, Ir and NiAl, derived from measurements (three are those of functionals that match molecular beams, one of them RPBE), the mean absolute error was 0.41 eV (46% of the mean size) in rev-vdW-DF2, 0.50 (55%) in r²SCAN+rVV10, 0.35 (39%) in optB88-vdW and 0.16 (18%) in RPBE. On average rev-vdW-DF2 put the 7 from the gas 0.56 eV (77%) too low, the 5 splittings on the surface 0.29 eV (31%) too low and the 3 recombinations 0.28 eV (22%) too high. In rev-vdW-DF2, 29 differences between them of over 0.2 eV (0.87 on average) were 58% off, and 86% had the right sign. So rev-vdW-DF2 missed our pass mark (0.2 eV and 25%, with differences under 50% off and 85% right in sign). RPBE met it. Trends between faces are barely tested. No measured case had a halogen, a precursor or a large ligand, or was on Mo or a silicide.", "A random 162 steps were searched again on PET-MAD alone, about three times as hard and from another seed. In rev-vdW-DF2 its top was over 0.1 eV lower (about 14% of a typical barrier) in 24, and that much higher in 11. Only 10 of the lower ones were converged saddles that lead to the products, and those were at most 0.5 eV lower.", "As a test of the program alone, VASP made r²SCAN+rVV10 single points on the same structures for 1099 steps of smaller fragments without spin. Its barriers differed from our DFT code's by a mean 0.004 eV (0.6% of their mean size), and by at most 0.03."], "outcome": "The top is a saddle that was converged on DFT's forces, with a negative curvature along its mode. DFT relaxations from its two sides gave the structures before and after it. Those could stop at 0.05 eV/Å, so either may be a shelf and no true minimum.", "top_above_the_reactants_eV": {"rev-vdW-DF2": 0.62, "r²SCAN+rVV10": 0.59, "optB88-vdW": 0.67, "RPBE": 0.69, "range": "0.10 eV, 16% of their mean size (0.08 eV without RPBE)"}, "reaction_energy_eV": {"rev-vdW-DF2": -0.83, "r²SCAN+rVV10": -1.13, "optB88-vdW": -1.0, "RPBE": -0.97, "range": "0.30 eV, 31% of their mean size (0.30 eV without RPBE)", "signs": "agree"}, "rates": {"about": "By transition-state theory, at kT/h over the highest in free energy of the top and the two sides, with no tunnelling, diffusion or count of equivalent paths. Where two fragments meet, a constant is per site, and is to be multiplied by both coverages. The adsorbate's atoms vibrate harmonically on a rigid slab, with imaginary modes and those under 50 cm⁻¹ raised to that, which understates the entropy of what is loosely bound.", "°C": [200, 300, 400], "forward": {"rev-vdW-DF2_zero_point_change_to_the_top_eV": -0.11, "rev-vdW-DF2_prefactor_over_the_top_at_300_°C_per_s": "1.2e+12", "log10_rate_constant_per_s": {"rev-vdW-DF2": [6.7, 7.6, 8.3], "r²SCAN+rVV10": [7.0, 7.9, 8.5], "optB88-vdW": [6.1, 7.2, 7.9], "RPBE": [5.9, 7.0, 7.7], "range": [1.1, 0.9, 0.8], "range_without_RPBE": [0.9, 0.7, 0.6]}}, "backward": {"rev-vdW-DF2_zero_point_change_to_the_top_eV": 0.04, "rev-vdW-DF2_prefactor_over_the_top_at_300_°C_per_s": "2.6e+12", "log10_rate_constant_per_s": {"rev-vdW-DF2": [-3.4, -0.7, 1.3], "r²SCAN+rVV10": [-6.3, -3.1, -0.8], "optB88-vdW": [-5.8, -2.6, -0.4], "RPBE": [-5.7, -2.6, -0.4], "range": [2.9, 2.4, 2.1], "range_without_RPBE": [2.9, 2.4, 2.1]}}}, "in_rev-vdW-DF2": {"apart": {"CH2OH*": "C to 1 Hf; O to 1 Hf", "HCHO*": "C to 1 Hf; O to 1 Hf", "H*": "H to 1 Hf"}, "along_the_path": {"before": {"eV_against_the_top_on_the_structures_mesh": -0.62, "parting_O4–H5_Å": 0.97, "bonded": "C to 1 Hf; O to 1 Hf"}, "top": {"eV_against_the_top_on_the_structures_mesh": 0.0, "parting_O4–H5_Å": 1.28, "bonded": "C to 1 Hf; O to 1 Hf; H to 1 Hf and 1 N"}, "after": {"eV_against_the_top_on_the_structures_mesh": -0.2, "parting_O4–H5_Å": 1.87, "bonded": "C to 1 Hf; O to 1 Hf; H to 1 N"}}, "at_the_top": {"bonds_to_the_slab_Å": {"C1–Hf(s)": [2.37], "O4–Hf(s)": [2.15], "H5–N(s)": [1.25], "H5–Hf(s)": [2.17]}, "own_bonds_Å": {"C1–H2": 1.11, "C1–H3": 1.11, "C1–O4": 1.49}, "bader_charge_e": -0.72, "bader_charges_e": {"C1": -0.03, "H2": -0.03, "H3": -0.03, "O4": -1.12, "H5": 0.49}, "work_function_eV": {"clean": 2.87, "with_it": 3.27}, "d_band_centre_of_the_bonded_atoms_when_clean_eV": 1.44, "largest_move_of_a_slab_atom_Å": 0.19, "wavenumbers_cm-1": "1013i 174 208 364 422 467 535 822 1120 1153 1257 1400 1454 2879 2921", "structure_Å": "C1 0.00 0.00 2.18; H2 0.51 0.56 2.99; H3 -0.95 -0.37 2.62; O4 0.84 -1.19 1.89; H5 1.56 -0.53 1.05; Hf(s) -0.33 0.94 0.04; Hf(s) 0.68 -2.22 0.01; N(s) 1.85 -0.07 -0.07"}}, "run_times": ["a search for a fragment's poses with the learned potential PET-MAD (85 atoms): 174 s on 16 vCPUs (AMD EPYC).", "a search for a step's saddles with the learned potential PET-MAD (85 atoms): 1,143 s on 16 vCPUs (AMD EPYC).", "rev-vdW-DF2 search for a saddle and its ends in our DFT code, with the learned potential PET-MAD choosing the steps (85 atoms): 963 s on 16 vCPUs (Intel Xeon).", "rev-vdW-DF2 relaxation of a slab in our DFT code (80 atoms): 41 s on 16 vCPUs (AMD EPYC).", "rev-vdW-DF2 single point on a slab in our DFT code, with a search for lower electronic states, 3 runs (80 to 85 atoms): 29 to 1,511 s each on 16 vCPUs (AMD EPYC, Intel Xeon).", "r²SCAN+rVV10 single point on a slab in our DFT code, with a search for lower electronic states, 2 runs (80 to 85 atoms): 242 to 399 s each on 16 vCPUs (Intel Xeon).", "optB88-vdW single point on a slab in our DFT code, with a search for lower electronic states, 2 runs (80 to 85 atoms): 164 to 196 s each on 16 vCPUs (Intel Xeon).", "RPBE single point on a slab in our DFT code, with a search for lower electronic states, 2 runs (80 to 85 atoms): 51 to 133 s each on 16 vCPUs (AMD EPYC, Intel Xeon).", "searches for saddles and their ends with a learned potential, and not DFT (85 atoms): 23 s on one shared H100.", "rev-vdW-DF2 force constants of an adsorbate by finite differences in our DFT code (85 atoms): 558 s on 16 vCPUs (AMD EPYC)."]}